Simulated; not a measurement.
{"formula": "Na5InCl6", "space_group": "C2/m", "property": "orbital make-up of the electronic states", "method": {"name": "r²SCAN+rVV10, with Löwdin's projections of the states", "program": "our DFT code", "known_error": "In our tests on 61 crystals, our DFT code and VASP agreed within 0.05 eV on a centre and 1 point on a share nine times in ten, but another choice of orbitals often changes a share by 10 to 60% of itself, and typically moves a centre by 0.1 eV, or by 0.3 for an early metal's d and 0.7 for a metal's p."}, "notes": ["Our DFT code projects the states on free atoms' orbitals, made orthogonal by Löwdin's method, and our own script averages over energy, so counts and shares are approximate.", "A shell's centre is the mean energy of the middle 80% of its filled states, over all its element's atoms, and its marks are the means around their 10% and 90% points. Its count includes its share of the bonds, so a formally empty shell has one too.", "Energies are from the valence-band top, and states are counted down to −17 eV. A shell may have gaps between its marks, so its centre is a mean and needn't be a level. Weight in a distant band can pull a mark far out, and the centre too.", "The shares of the highest filled and the lowest empty state are means over any states that are degenerate with them. Those within 0.3 eV can differ, since a flatter band nearby can outweigh that state.", "The rest of the states lies in shells that aren't named, such as most elements' outer s, or in no orbital, as between the atoms. Most metals' empty p shells aren't projected on, so their neighbours' counts and shares take in part of that weight.", "These states are calculated without spin–orbit coupling, which would split In 5p.", "The remaining notes are on the crystal's structure and ground state.", "The gap of a halide in r²SCAN+rVV10 is typically 25 to 35% too narrow, by our tests."], "values": {"filled_shells": {"In 5s": {"electrons_per_atom": 1.9, "centre_eV": -2.06, "lower_mark_eV": -4.8, "upper_mark_eV": 0.0}, "In 5p": {"electrons_per_atom": 0.9, "centre_eV": null, "lower_mark_eV": null, "upper_mark_eV": -2.8}, "Cl 3p": {"electrons_per_atom": 5.7, "centre_eV": -2.94, "lower_mark_eV": -3.8, "upper_mark_eV": -2.3}}, "shares_within_0.3_eV_of_the_valence_band_top_percent": {"In 5s": 53, "Cl 3p": 43, "the rest": 5}, "shares_within_0.3_eV_of_the_conduction_band_bottom_percent": {"In 5p": 59, "Cl 3p": 9, "In 5s": 1, "the rest": 31}, "shares_of_the_highest_filled_state_percent": {"In 5s": 51, "Cl 3p": 45, "the rest": 3}, "shares_of_the_lowest_empty_state_percent": {"In 5p": 55, "Cl 3p": 8, "the rest": 37}}, "structure": {"cell": {"a": 7.039, "b": 12.16, "c": 6.996, "beta": 109.82}, "sites": [["Na", "2a", 0, 0, 0], ["Na", "4g", 0, 0.3384, 0], ["Na", "4h", 0, 0.168, 0.5], ["In", "2d", 0, 0.5, 0.5], ["Cl", "4i", 0.2329, 0, 0.7659], ["Cl", "8j", 0.2333, 0.1787, 0.2403]], "relaxed_in": "r²SCAN+rVV10", "starting_structure": "a calculated one from the Alexandria database"}, "ground_state": {"method": "r²SCAN+rVV10", "program": "our DFT code", "energy_above_hull_meV_per_atom": 42, "magnetic_order": "none"}, "notes_on_the_results": {"notes": ["Part of In 5p lies far down, among the s bands, which pull its lower mark down to −15.1 eV, and can pull its centre too, which comes out at −5.50 eV, so neither is given as a value."]}, "run_times": {"this_property": ["Our DFT code, r²SCAN+rVV10 single point with density of states (12 atoms, 100 k-points, 900-point k-mesh for the density of states): 60 s on 16 vCPUs (Intel Xeon)."]}}